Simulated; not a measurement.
{"formula": "Y3Fe5O12", "space_group": "Ia-3d", "property": "magnetic ground state among collinear orders", "method": {"name": "r²SCAN+U (U = 2.5 eV on Fe)", "program": "dft", "known_error": "On oxides and halides with a U in our tests, it told rightly whether a magnet has a net moment or is an antiferromagnet in 158 of 184, missed measured ordered moments by 0.3 μB on average, and gave an order to 10 of 11 that really have none. Its competing phases and elements may have used any of our builds. Put on one zero, their energies agreed within 0.13 meV per atom in nine of ten, but about one magnetic run in fifty ended in another state."}, "notes": ["The moments are spins alone, and a site's is that within a sphere whose radius is about 0.4 of its atom's shortest bond.", "A label such as Fe1 counts that element's sites, in the structure's order.", "In our tests on oxides, the gap in r²SCAN with a U missed measured ones by 0.5 eV on average, and was about as often too wide as too narrow."], "caution": "Some of these results are doubtful; see the notes after them.", "structure": {"cell": {"a": 12.394}, "sites": [["Y", "24c", 0.125, 0, 0.25], ["Fe", "16a", 0, 0, 0], ["Fe", "24d", 0.375, 0, 0.25], ["O", "96h", 0.0268, 0.0568, 0.6507]], "relaxed_in": "r²SCAN+U (U = 2.5 eV on Fe)", "starting_structure": "a measured one from the Crystallography Open Database"}, "values": {"magnetic_order": "ferrimagnetic", "kind_of_order_is_decided_in_this_method": true, "net_moment_μB_per_formula_unit": 5.0, "magnetisation_T": 0.24, "site_moments_μB": {"Fe1": -3.98, "Fe2": 3.71, "O": 0.07}, "list_of_orders": [{"order": "the ground state's order (spins opposed in all of the Fe1–Fe2 pairs at 3.47 Å, none of the Fe2–Fe2 pairs at 3.81 Å and none of the Fe1–Fe1 pairs at 5.38 Å)", "energy_meV_per_magnetic_atom": -185}, {"order": "spins opposed in 5/6 of the Fe1–Fe2 pairs at 3.47 Å, 1/4 of the Fe2–Fe2 pairs at 3.81 Å and 1/4 of the Fe1–Fe1 pairs at 5.38 Å", "energy_meV_per_magnetic_atom": -161}, {"order": "spins opposed in 5/6 of the Fe1–Fe2 pairs at 3.47 Å, 1/3 of the Fe2–Fe2 pairs at 3.81 Å and none of the Fe1–Fe1 pairs at 5.38 Å", "energy_meV_per_magnetic_atom": -160}, {"order": "parallel spins", "energy_meV_per_magnetic_atom": 0}]}, "measured": ["The measured magnetic order is ferrimagnetic, at 10 to 300 K, by inelastic polarised neutron scattering, on a single crystal (Nambu and Shamoto, arXiv:2106.15752, 2021).", "The measured net moment is about 5 μB per formula unit, at 5.5 K, by vibrating-sample magnetometry, on a single crystal (Kikkawa et al., arXiv:1706.07559, 2017).", "A real order can be non-collinear, or repeat over a longer distance than any of the few arrangements that are calculated.", "A measured moment includes the orbital part, which a calculation without spin–orbit coupling leaves out.", "Measured: ordered moment 0.032 μB (garnet, for O, 298 K, polarized neutron diffraction).", "Measured: saturation magnetisation 0.18 T (298 K).", "Measured: saturation magnetisation 0.175 T (garnet, 300 K).", "Measured: saturation magnetisation 0.17 T (garnet).", "Measured: saturation moment per atom 0.251 μB (garnet, 0 K).", "Measured: saturation moment per atom 0.248 μB (garnet, 0 K).", "Measured: saturation moment per atom 0.25 μB (garnet, approximate value)."], "ground_state": {"method": "r²SCAN+U", "program": "dft", "energy_above_hull_meV_per_atom": 0}, "notes_on_the_results": {"notes": ["By their coarse meshes of k-points, the list's energies can be several meV off.", "The crystal's relaxation began in space group R-3 with 80 atoms in the primitive cell, and ended within 0.03 Å of the higher symmetry of space group Ia-3d.", "Spins are opposed in all of the Fe1–Fe2 pairs at 3.46 Å and in none of the Fe2–Fe2 pairs at 3.79 Å.", "This is the lowest state found from 72 collinear starts. The list's distances and energies, per Fe, are from rougher runs with fewer k-points, on the structure relaxed from parallel spins. With the two compared states relaxed and with the full k-points, this state lies 191 meV per Fe below parallel spins. The list leaves out further states, from −151 up."]}}